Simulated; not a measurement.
{"formula": "Pr3TiSb5", "space_group": "P6_3/mcm", "property": "surface energy and work function", "of": {"face": "(0 0 0 1)", "terminations": ["TiSb2, with Pr3Sb3 at 1.56 Å beneath it as cut", "Pr3Sb3, with TiSb2 at 1.56 Å beneath it as cut"]}, "method": {"name": "r²SCAN+rVV10 on a slab", "program": "our DFT code", "known_error": "In our r²SCAN tests, work functions were 0.2 eV too low on average and up to 0.7 (37 faces of 16 crystals), and five elements' mean surface energies within 21% of measurement; compounds' are untested."}, "notes": ["The surface stress is rough: in our test on one face of a metal, it went from 0.8 to 1.9 N/m with the mesh and the thickness.", "The slab's two sides differ, so its energy and stress are their means, and any pair of numbers is in the order of the terminations.", "The slab is bare and stoichiometric. A learned potential (PET-OMat) chose its cut and starting positions, from which r²SCAN+rVV10 relaxed it, with its middle held. A reconstruction may have been missed, and no other thickness was tried.", "The values leave out spin–orbit coupling.", "The remaining notes are on the crystal's structure and ground state.", "Pr is calculated as trivalent, with its 4f electrons held in the core, so their moment and levels are left out. Its PAW file is pslibrary's, regenerated with an added f projector that was set by agreement with VASP.", "The ground state's values with spin–orbit coupling are our DFT code's without it, plus the changes that VASP finds in r²SCAN, since our DFT code can't add it with our PAW files that hold 4f electrons in the core."], "values": {"mean_surface_energy_J_per_m2": 1.06, "work_function_eV": [4.08, 3.7], "mean_tensile_surface_stress_averaged_over_directions_N_per_m": 0.3, "outer_atoms_move_out_from_slab_middle_A": [{"Ti": -0.42, "Sb": -0.21}, {"Pr": -0.19, "Sb": 0.15}]}, "structure": {"cell": {"a": 9.49, "c": 6.231}, "sites": [["Pr", "6g", 0.3817, 0, 0.25], ["Ti", "2b", 0, 0, 0], ["Sb", "4d", "1/3", "2/3", 0], ["Sb", "6g", 0.7488, 0, 0.25]], "relaxed_in": "r²SCAN+rVV10", "starting_structure": "a measured one from the Crystallography Open Database", "slab": {"atoms": 36, "thickness_A": 12.5, "surface_cell": {"a": 9.49, "b": 9.49, "gamma": 120.0}}}, "ground_state": {"method": "r²SCAN+rVV10", "program": "our DFT code", "energy_above_hull_meV_per_atom": 25, "magnetic_order_without_4f_moments": "none"}, "notes_on_the_results": {"notes": ["The cut breaks 15.4 Pr–Sb (3.35 Å), 3.8 Pr–Pr (3.84 Å), 3.8 Ti–Sb (2.85 Å), 2.6 Sb–Sb (3.12 Å) and 1.3 Ti–Ti (3.12 Å) bonds per nm², for the two new faces together.", "Another cut of this face gives 1.04 J/m²."]}, "run_times": {"this_property": ["The learned potential PET-OMat, first guess at the structure, which DFT may not use (18 atoms): 10 s on 4 vCPUs (AMD EPYC).", "The learned potential PET-OMat, screening and relaxations of candidate slabs, 4 runs: from 73 s (at most 112 atoms, 1 face) to 3.9 min (at most 112 atoms, 11 faces) on 16 vCPUs, summing to 8.7 min.", "Our DFT code, r²SCAN+rVV10 relaxation in a fixed cell, 6 runs (cell with vacuum): from 76 s (36 atoms, 24 k-points, 4 steps) to 17 min (108 atoms, 12 k-points, 7 steps) on 16 vCPUs, summing to 39 min.", "Our DFT code, r²SCAN+rVV10 single point, 12 runs: from 23 s (18 atoms, 396 k-points) to 7.0 min (108 atoms, 18 k-points, cell with vacuum) on 16 vCPUs, summing to 34 min.", "Together these used 22 vCPU-hours.", "These runs were for 6 cuts of its faces together."]}}